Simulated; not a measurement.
{"formula": "NaAuThTe3", "space_group": "Cmcm", "property": "spin–orbit splittings at the band edges", "method": {"name": "r²SCAN with spin–orbit coupling", "program": "dft", "known_error": "In our tests on 11 semiconductors with no atom heavier than tellurium, r²SCAN's split-off energies were typically 5% under the measured ones (in Carrier and Wei, arXiv:cond-mat/0403409), while its gaps are usually too narrow, and its spin splittings have had only one test against measurement (Sakano et al., arXiv:1205.3005)."}, "notes": ["The bands, and so the gap, were made self-consistent with spin–orbit coupling, with no atom moved.", "The crystal has an inversion, which with time reversal keeps every level twofold, so no band's spins are split.", "The remaining notes are on the crystal's structure and ground state.", "Without spin–orbit coupling, a narrow gap in r²SCAN+rVV10 of a compound of Sb, Te, Hg or Tl can be too wide as well as too narrow.", "With spin–orbit coupling a gap in r²SCAN+rVV10 is usually too narrow, so it needn't be nearer the real one than the gap without."], "structure": {"cell": {"a": 4.361, "b": 14.803, "c": 11.414}, "sites": [["Na", "4c", 0, 0.2296, 0.25], ["Au", "4c", 0, 0.5262, 0.25], ["Th", "4a", 0, 0, 0], ["Te", "4c", 0, 0.9068, 0.25], ["Te", "8f", 0, 0.3556, 0.5631]], "relaxed_in": "r²SCAN+rVV10", "starting_structure": "a calculated one from the Open Quantum Materials Database"}, "values": {"r²SCAN_gap_without_the_coupling_eV": 1.13, "r²SCAN_gap_with_the_coupling_eV": 1.02, "valence_top_at": "Γ", "conduction_bottom_at": "Γ", "valence_spin_splitting_meV": 0, "valence_spin_splitting_coefficient_α_eV_Å": 0, "conduction_spin_splitting_meV": 0, "conduction_spin_splitting_coefficient_α_eV_Å": 0}, "ground_state": {"method": "r²SCAN+rVV10", "program": "dft", "energy_above_hull_meV_per_atom": 15, "magnetic_order": "none"}, "notes_on_the_results": {"notes": ["Without the coupling, neither edge is a threefold level that lies clear of the other bands, so no split-off energy is given."]}, "run_times": {"this_property": ["r²SCAN single point, 2 runs (12 atoms): 16 s (24 k-points) and 33 s (120 k-points) on 4 vCPUs (Intel Xeon).", "r²SCAN single point with band energies (12 atoms, 24 k-points, bands at 57 k-points): 15 s on 16 vCPUs (Intel Xeon).", "r²SCAN single point with band energies (12 atoms, 24 k-points, bands at 12 k-points): 21 s on 4 vCPUs (Intel Xeon).", "r²SCAN+SOC single point with band energies (12 atoms, 24 k-points, with a search for the band edges over many further k-points): 27 s on 16 vCPUs (AMD EPYC).", "Together these used 16 vCPU-minutes."]}}